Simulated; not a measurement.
{"formula": "AlWO4", "space_group": "Cmmm", "property": "a calculation that gave no result", "of": {"calculation": "a search for hops in a learned potential", "settings": {"ion": "O", "by": "vacancy"}}, "method": {"name": "a search for hops in a learned potential, for the crystal as relaxed in r²SCAN+U (U = 3 eV on W)", "program": "UPET 0.3.1, and the DFT code"}, "notes": ["The remaining notes are on the crystal's structure and ground state.", "A measured crystal that otherwise matches it is reported with a distortion to a lower symmetry, which the calculated one lacks.", "The gap in r²SCAN+U may be too narrow, but a U on Mo or W can also open a gap in a crystal that is really a metal.", "The magnetic orders were compared without spin–orbit coupling, which is strong on W, and can change which is lowest.", "r²SCAN+U can choose the wrong magnetic order, or give one to a crystal that really has none.", "A U can give moments to a compound with one d electron that really has none, as it does the metal SrVO₃, and VO₂, whose ions really pair."], "caution": "The crystal's structure or ground state is in some doubt; see the notes after the results.", "structure": {"cell": {"a": 6.304, "b": 6.469, "c": 2.96}, "sites": [["Al", "2a", 0, 0, 0], ["W", "2c", 0.5, 0, 0.5], ["O", "4h", 0.1973, 0, 0.5], ["O", "4i", 0, 0.2906, 0]], "relaxed_in": "r²SCAN+U (U = 3 eV on W)", "starting_structure": "a calculated one from the Materials Project"}, "ground_state": {"method": "r²SCAN+U", "program": "dft", "energy_above_hull_meV_per_atom": 7, "magnetic_order": "antiferromagnetic"}, "notes_on_the_results": {"notes": ["No barrier is given for O by vacancies, since the search in the learned potential failed to reach the saddle of a hop that may decide the barrier. So DFT had no sound path to calculate. The search ran in the learned potential PET-OMat, in a supercell of 72 atoms that repeats every 9.0 Å, with the crystal's lattice held. The vacancy and its saddles were then relaxed again in a cell of 288 atoms (12.9 Å), whose energies are given. The potential has no notion of charge. The vacancy is lowest at O2. It is 0.07 eV higher at O1. Energies are counted from the vacancy's lowest form. The vacancy's lowest hops are one from O1 to O1, of 2.96 Å along c, with its saddle at 1.22 eV; one from O2 to O1, of 2.77 Å, at 1.31 eV; one from O2 to O1, of 2.70 Å, at 1.85 eV; one from O1 to O1, of 2.49 Å along a, at 1.87 eV; one from O2 to O2, of 2.71 Å along b, at 3.03 eV. Of 12 candidate hops, 7 were followed to a saddle. As the potential relaxes them, without DFT, the hops that it followed to a saddle cross the crystal along c at 1.22 eV, which is at best an upper limit. That figure doesn't count as a value. Halfway along, and roughly relaxed by the potential in the smaller cell, one hop whose saddle wasn't reached lies at 7.22 eV. The search broke down there, so that is no result. Its band had its highest image at 6.93 eV when given up, which is no result either. Every barrier, place, length and energy here, but the perfect crystal's, comes from structures that the learned potential relaxed and DFT didn't. Fixed settings of the search for hops, unless a run says otherwise: BFGS relaxes the defect's forms to 0.015 eV/Å or for 150 steps, whichever comes first. Each hop is first relaxed halfway along, in up to 5 of the roomiest ways past the atoms in between. Only hops that may bear on a barrier, and a few more, get a band, by one of those ways. Another way gets one only if its middle lies below that band's top, so a lower way can be missed. A band starts with 5 to 9 images between its ends, and has springs of 1 eV/Å² and the improved tangent. FIRE moves it to 0.3 eV/Å or for 25 steps, and then, with its top image climbing and looser limits for the others, to 0.04 eV/Å or for 80 steps. A band that passes a resting place is split there. A top image that hasn't settled is then moved on its own, by BFGS. A hop is given up if its ends relax to other places, if over 0.12 eV/Å is left on its top image, or if an atom jumps over 2.2 Å between images. In a larger cell BFGS relaxes each form and saddle to 0.01 eV/Å or for 110 steps, with a saddle kept from moving along its band. Any band still running 120 minutes into the search is stopped, and so is any relaxation at 180 minutes. Within one search, any second potential only recalculates the energies, with no atom moved, and its figures aren't given here.", "The remaining notes are on the crystal's structure and ground state.", "The crystal lies 7 meV per atom above another structure of this formula, a measured one (COD 1544388) in space group C2/m.", "A U works against bonds between atoms of Mo or W, and favours moments in their place: in our tests with r²SCAN, it removed the pairs of MoO₂'s measured structure, and took the real La₂Mo₂O₇ from 9 to 67 meV per atom above the hull. Here such atoms have moments and lie near enough to bond, so those moments, the structure and any gap may be false, and the crystal may seem more stable than it is."]}, "run_times": {"this_calculation": ["The learned potential PET-OMat, relaxations and nudged elastic bands for a vacancy's hops, then single points of the smaller cell in MACE-MPA-0 (71 atoms, at least 7 paths, minima and saddles relaxed again with 287 atoms): 28 min on 16 vCPUs (Intel Xeon)."]}}